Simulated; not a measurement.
{"formula": "In4Sb3Se", "space_group": "I-42m", "property": "relaxed structure and formation energy", "method": {"name": "r²SCAN+rVV10", "program": "dft", "known_error": "On compounds with a large volume per atom in our tests, it missed measured formation enthalpies by 0.06 eV per atom and volumes by 1.7% on average. Its competing phases and elements may have used one too. Put on one zero, their energies agreed within 0.13 meV per atom in nine of ten, but about one magnetic run in fifty ended in another state."}, "notes": ["A learned potential took the relaxation's first steps, and DFT finished it. No distortion of lower symmetry was looked for, except any that an order of spins or orbitals brings, so the crystal may be unstable against one.", "The values with spin–orbit coupling rest on a further run, with no atom moved. All the others leave it out.", "The hull is built from a list of measured and predicted phases of these elements, in the same method. Most of those were relaxed by a learned potential and then loosely by DFT, which in a few left the potential's cell as it was.", "The states at the Fermi level are averaged over about 0.1 eV.", "A label such as Sb1 counts that element's sites, in the structure's order.", "The formation energy is relative to fcc In, rhombohedral Sb and trigonal Se.", "Our list of phases has no other structure of this formula, so none was compared."], "structure": {"cell": {"a": 6.535, "c": 12.913}, "sites": [["In", "8i", 0.2453, 0.2453, 0.3772], ["Sb", "2a", 0, 0, 0], ["Sb", "4d", 0, 0.5, 0.25], ["Se", "2b", 0, 0, 0.5]], "relaxed_in": "r²SCAN+rVV10", "before_relaxation": {"source": "a calculated one from the Alexandria database", "space_group": "I-42m", "cell": {"a": 6.641, "c": 13.156}, "sites": [["In", "8i", 0.2455, 0.2455, 0.3768], ["Sb", "2a", 0, 0, 0], ["Sb", "4d", 0, 0.5, 0.25], ["Se", "2b", 0, 0, 0.5]]}}, "values": {"formation_energy_eV_per_atom": -0.211, "energy_above_hull_meV_per_atom": 103, "cohesive_energy_eV_per_atom": 2.92, "band_gap_eV": 0.0, "states_at_fermi_level_per_eV_per_atom": 0.26, "unenhanced_sommerfeld_coefficient_mJ_per_K2_per_mol_of_atoms": 0.61, "density_g_per_cm3": 5.44, "volume_Å3_per_atom": 34.46, "magnetic_order": "none", "formation_energy_with_spin_orbit_eV_per_atom": -0.212, "band_gap_with_spin_orbit_eV": 0.0, "states_at_fermi_level_with_spin_orbit_per_eV_per_atom": 0.26, "dimensions_of_bonding": 3, "is_polar": false, "nearest_neighbours_Å": {"In–Se": 2.77, "In–Sb": 2.84}, "neighbours": {"In": "1 Se at 2.77 Å and 3 Sb at 2.84 Å [InSeSb₃ tetrahedron]", "Sb1": "4 In at 2.84 Å [tetrahedron]", "Sb2": "4 In at 2.84 Å [tetrahedron]", "Se": "4 In at 2.77 Å [SeIn₄ tetrahedron]"}, "lowest_mixture_of_other_formulas": [{"formula": "InSb", "space_group": "F-43m", "share_of_atoms": 0.75, "formation_energy_eV_per_atom": -0.201, "structure_is_from": "the Materials Project"}, {"formula": "InSe", "space_group": "R3m", "share_of_atoms": 0.25, "formation_energy_eV_per_atom": -0.654, "structure_is_from": "the Materials Project"}], "energy_above_that_mixture_meV_per_atom": 103}, "notes_on_the_results": {"notes": ["No moments survive from a start with parallel spins. The first, coarse run had moments, which died in the relaxation."]}, "run_times": {"relaxation_and_ground_state": ["The learned potential PET-MAD, first guess at the structure, which DFT may not use (8 atoms): 11 s on 4 vCPUs (AMD EPYC).", "r²SCAN+rVV10 single point, 4 runs (8 atoms): from 7 s (147 k-points, light settings) to 22 s (392 k-points) on 4 vCPUs, summing to 61 s.", "r²SCAN+rVV10 relaxation, 2 runs (8 atoms, 147 k-points, spin-polarised, 4 steps): 26 to 47 s each on 4 vCPUs.", "r²SCAN+rVV10 single point with band energies (8 atoms, 200 k-points, bands at 90 k-points): 54 s on 4 vCPUs (Intel Xeon Platinum 8259CL).", "r²SCAN+rVV10 single point with density of states (8 atoms, 75 k-points, 600-point k-mesh for the density of states): 56 s on 4 vCPUs (Intel Xeon Platinum 8259CL).", "r²SCAN+rVV10+SOC single point with density of states (8 atoms, 75 k-points, 600-point k-mesh for the density of states): 70 s on 4 vCPUs (AMD EPYC 9R45).", "Together these used 22 vCPU-minutes."]}}